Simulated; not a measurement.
{"formula": "SrAg2PdF6", "space_group": "P2_1/c", "property": "effective masses", "method": {"name": "r²SCAN without spin–orbit coupling or phonons, as the bare bands' conductivity masses, averaged over each edge's carriers at 300 K", "program": "The DFT code and BoltzTraP2 26.3.1"}, "notes": ["A carrier's mass is the harmonic mean over directions.", "The distance to the next band is the least at one k-point, among the states within 0.1 eV of the edge.", "Coordinates of k are in the reciprocal axes of the conventional cell.", "The remaining notes are on the crystal's structure and ground state.", "r²SCAN puts Cu's and Ag's filled d levels too high, so such a compound's gap is typically 1 to 2 eV too narrow, and can close."], "caution": "Some of these results are doubtful; see the notes after them.", "structure": {"cell": {"a": 4.201, "b": 6.037, "c": 12.336, "beta": 99.37}, "sites": [["Ag", "4e", 0.3183, 0.0796, 0.7289], ["Sr", "2a", 0, 0, 0], ["Pd", "2d", 0.5, 0, 0.5], ["F", "4e", 0.1013, 0.6283, 0.9193], ["F", "4e", 0.172, 0.0166, 0.1989], ["F", "4e", 0.4376, 0.1993, 0.9347]], "relaxed_in": "r²SCAN", "starting_structure": "a calculated one from the Alexandria database"}, "values": {"electron_mass_mₑ": 11, "electron_masses_by_direction_mₑ": {"at 3° from the normal to the bc plane": 5.8, "along b": 20, "at 3° from c": 27}, "electron_density_of_states_mass_mₑ": 14, "effective_density_of_conduction_states_at_300_K_per_cm3": 1.3e+21, "conduction_bottom_at": "near k = (0.24, 0.12, 0.19)", "distance_to_the_next_conduction_band_eV": 0.0, "hole_mass_mₑ": 4.6, "hole_masses_by_direction_mₑ": {"at 21° from a": 2.2, "at 10° from [101]": 7.5, "along b": 19}, "hole_density_of_states_mass_mₑ": 6.4, "effective_density_of_valence_states_at_300_K_per_cm3": 4.1e+20, "valence_top_at": "Γ", "distance_to_the_next_valence_band_eV": 0.0}, "ground_state": {"method": "r²SCAN", "program": "dft", "energy_above_hull_meV_per_atom": 58, "magnetic_order": "none"}, "notes_on_the_results": {"notes": ["The gap of these bands, 1.51 eV, is well under HSE06's with spin–orbit coupling, 3.11, so their edges may be other states than the real ones, or have other shapes."], "on_the_method": {"known_error": "We have no test on bands as narrow as its electrons' and holes', whose masses depend strongly on the functional, and whose real carriers often hop as small polarons."}}, "run_times": {"this_property": ["r²SCAN single point with band energies, 5 runs (20 atoms, 36 k-points): from 17 s (bands at 197 k-points) to 25 s (bands at 320 k-points) on 16 vCPUs, summing to 1.8 min.", "r²SCAN single point with band energies (20 atoms, 36 k-points, bands at 1 k-point): 15 s on 4 vCPUs (AMD EPYC).", "BoltzTraP2, band interpolation and Boltzmann transport (20 atoms, 6 bands, 471 irreducible k-points): 6 s on 4 vCPUs (AMD EPYC).", "Together these used 30 vCPU-minutes."]}}